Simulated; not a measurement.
{"formula": "Rb2NaIrCl6", "space_group": "P-3m1", "property": "band gap under pressure", "method": {"name": "r²SCAN+rVV10, from cells of slightly less and more volume with the shape and atoms relaxed, at 0 K", "program": "dft", "known_error": "In our tests of r²SCAN on nine mostly stiff crystals without moments, the gap's dE/d ln V was on average 1.0 eV from the measured one and its dE/dP 7 meV per GPa, though a soft crystal's error per GPa can be many times that."}, "notes": ["The slopes leave out spin–orbit coupling, which can change them.", "The remaining notes are on the crystal's structure and ground state.", "In our tests on compounds of Rh, Ir, Pd, Pt or Au with oxygen or a halogen, the gap in r²SCAN+rVV10 was typically 30 to 50% narrower than HSE06's, which may itself be too wide.", "With spin–orbit coupling a gap in r²SCAN+rVV10 is usually too narrow, so it needn't be nearer the real one than the gap without."], "values": {"gap_slope_with_pressure_meV_per_GPa": -91.5, "gap_slope_with_log_volume_eV": 1.18, "least_direct_gap_slope_with_log_volume_eV": 1.21, "hydrostatic_bulk_modulus_GPa": 12.8}, "structure": {"cell": {"a": 6.945, "c": 6.43}, "sites": [["Rb", "2d", "1/3", "2/3", 0.2957], ["Na", "1a", 0, 0, 0], ["Ir", "1b", 0, 0, 0.5], ["Cl", "6i", 0.1613, 0.8387, 0.7111]], "relaxed_in": "r²SCAN+rVV10", "starting_structure": "a calculated one, made by putting other elements into a structure from the Materials Project or the Crystallography Open Database and relaxing it with the learned potential PET-OMat"}, "ground_state": {"method": "r²SCAN+rVV10", "program": "dft", "energy_above_hull_meV_per_atom": 0, "band_gap_eV": 2.3, "band_gap_with_spin_orbit_eV": 2.16, "magnetic_order": "none"}, "notes_on_the_results": {"notes": ["With 2% less and more volume (steps of 0.02 in ln V), and the shape and atoms relaxed, the pressure changes by +0.27 and −0.24 GPa, which is a bulk modulus of 12.8 GPa. Each 1% of volume changes a by 0.24% and c by 0.52%.", "The r²SCAN+rVV10 gap changes by −24 meV when squeezed and by +23 meV when stretched, so dE/d ln V is 1.18 eV and dE/dP is −91.5 meV per GPa.", "The least direct gap changes by −24 meV when squeezed and by +24 meV when stretched, so its dE/d ln V is 1.21 eV and its dE/dP is −94.4 meV per GPa."]}, "run_times": {"this_property": ["r²SCAN+rVV10 relaxation in a fixed cell, 5 runs (10 atoms, 162 k-points): from 4 s (2 steps) to 17 s (4 steps) on 16 vCPUs, summing to 50 s.", "r²SCAN+rVV10 single point with band energies (10 atoms, 48 k-points, bands at 52 k-points): 22 s on 4 vCPUs (Intel Xeon).", "r²SCAN+rVV10 single point with band energies, 2 runs (10 atoms, 48 k-points, bands at 52 k-points): 4 to 8 s each on 16 vCPUs.", "Together these used 18 vCPU-minutes."]}}